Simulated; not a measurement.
{"formula": "Mg4Pd7Ga6", "space_group": "Im-3m", "property": "Bader charges", "method": {"name": "r²SCAN, with Bader's analysis of the density", "program": "our DFT code", "known_error": "In our tests on over 100 crystals, our DFT code's and VASP's mean charges of an element differed by 0.01 e in the median, and by about 0.3 e at most, in perchlorates, where our DFT code's match a calculation with all the electrons."}, "notes": ["A Bader charge is not an oxidation state: in a salt it's usually smaller, and in an alloy it also counts how the atoms share the space.", "Our own script averages the atoms' charges, and gives any maximum of the density on a bond between two like atoms of a non-metal or metalloid to those atoms.", "Electrons between the atoms, as in an electride, count as an atom's unless the density has a maximum there."], "structure": {"cell": {"a": 8.184}, "sites": [["Mg", "8c", 0.25, 0.25, 0.25], ["Pd", "2a", 0, 0, 0], ["Pd", "12d", 0.25, 0, 0.5], ["Ga", "12e", 0.3104, 0, 0]], "relaxed_in": "r²SCAN", "starting_structure": "a calculated one from the Alexandria database"}, "values": {"mean_charges_e": {"Mg": 1.61, "Pd": -1.0, "Ga": 0.09}, "mean_basin_volumes_Å3": {"Mg": 6.1, "Pd": 21.1, "Ga": 17.0}}, "ground_state": {"method": "r²SCAN", "program": "our DFT code", "energy_above_hull_meV_per_atom": 21, "magnetic_order": "none"}, "run_times": {"this_property": ["Our DFT code, r²SCAN single point with Bader charges (17 atoms, 7×7×7 k-mesh): 33 s on 4 vCPUs (Intel Xeon)."]}}